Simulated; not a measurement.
{"formula": "NbMnSi", "space_group": "P4/nmm", "property": "magnetic ground state among collinear orders", "method": {"name": "r²SCAN", "program": "dft", "known_error": "On metals of V to Ni other than oxides and halides in our tests, it told rightly whether a magnet has a net moment or is an antiferromagnet in 82 of 96, made strong magnets' net moments 14% too large on average, and gave moments to 13 of 22 that have no magnetic order. Its competing phases and elements may have used any of our builds. Put on one zero, their energies agreed within 0.13 meV per atom in nine of ten, but about one magnetic run in fifty ended in another state."}, "notes": ["The moments are spins alone, and a site's is that within a sphere whose radius is about 0.4 of its atom's shortest bond.", "The polarisation is averaged over about 0.1 eV.", "Moments that are too large can reverse the polarisation's sign, as they do in iron.", "In our tests r²SCAN made most magnetic metals' net moments too large, a few by over half. A weak moment can be several times too large, and even a large one may not be real."], "caution": "Some of these results are doubtful; see the notes after them.", "values": {"magnetic_order": "ferromagnetic", "kind_of_order_is_decided_in_this_method": true, "net_moment_μB_per_formula_unit": 2.19, "magnetisation_T": 0.6, "site_moments_μB": {"Nb": -0.08, "Mn": 2.29, "Si": -0.04}, "spin_polarisation_at_fermi_level_percent": 11, "list_of_orders": [{"order": "parallel spins", "energy_meV_per_magnetic_atom": 0}, {"order": "spins opposed in none of the Mn–Mn pairs at 2.52 Å and all at 6.68 Å", "energy_meV_per_magnetic_atom": 6.8}, {"order": "spins opposed in 1/4 of the Mn–Mn pairs at 2.52 Å and none at 6.68 Å", "energy_meV_per_magnetic_atom": 100}, {"order": "spins opposed in 1/4 of the Mn–Mn pairs at 2.52 Å and all at 6.68 Å", "energy_meV_per_magnetic_atom": 104}, {"order": "spins opposed in all of the Mn–Mn pairs at 2.52 Å and none at 6.68 Å", "energy_meV_per_magnetic_atom": 148}]}, "structure": {"origin_choice": 2, "cell": {"a": 3.569, "c": 6.68}, "sites": [["Nb", "2c", 0.25, 0.25, 0.3554], ["Mn", "2a", 0.75, 0.25, 0], ["Si", "2c", 0.25, 0.25, 0.757]], "relaxed_in": "r²SCAN", "starting_structure": "a calculated one from the Alexandria database"}, "ground_state": {"method": "r²SCAN", "program": "dft", "energy_above_hull_meV_per_atom": 43}, "notes_on_the_results": {"notes": ["By their coarse meshes of k-points, the list's energies can be several meV off.", "The crystal lies 43 meV per atom above another structure of this formula, one built by analogy with a form of NbFeSi, in space group Pnma.", "Another structure of this formula, a measured one (COD 1008919) in space group P-62m, lies 32 meV per atom below the crystal.", "This is the lowest state found from 16 collinear starts. The list's distances and energies, per Mn, are from rougher runs with fewer k-points, on the structure relaxed from parallel spins. With the two compared states relaxed and with the full k-points, the best other state lies 5.9 meV per Mn higher. The list leaves out further states, from +114 up."]}}